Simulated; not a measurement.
{"formula": "YSc6Zr", "space_group": "P-6m2", "property": "magnetic moments under pressure", "method": {"name": "r²SCAN, from cells of slightly less and more volume with the shape and atoms relaxed, at 0 K", "program": "dft", "known_error": "In our tests of r²SCAN on three strongly magnetic metals, the net moment's fall with pressure was within 12% of the measured one in two of them, but three times too small in YFe₂, and in 29 crystals whose d ln m/d ln V was 1 or more, another meta-GGA found no magnetic order in half, and typically differed by a factor of two in the rest."}, "notes": ["The remaining notes are on the crystal's structure and ground state.", "r²SCAN can give a metal moments that are too large, or that the real one lacks, and can choose the wrong order."], "values": {"log_moment_slope_with_log_volume": 0.84, "hydrostatic_bulk_modulus_GPa": 57.1}, "structure": {"cell": {"a": 6.666, "c": 5.319}, "sites": [["Y", "1a", 0, 0, 0], ["Sc", "3j", 0.4988, 0.5012, 0], ["Sc", "3k", 0.8296, 0.1704, 0.5], ["Zr", "1d", "1/3", "2/3", 0.5]], "relaxed_in": "r²SCAN", "starting_structure": "a calculated one from the Alexandria database"}, "ground_state": {"method": "r²SCAN", "program": "dft", "energy_above_hull_meV_per_atom": 41, "magnetic_order": "ferromagnetic"}, "notes_on_the_results": {"notes": ["With 2% less and more volume (steps of 0.02 in ln V), and the shape and atoms relaxed, in the same magnetic order, the pressure changes by +1.18 and −1.11 GPa, which is a bulk modulus of 57.1 GPa. Each 1% of volume changes a by 0.30% and c by 0.40%.", "The integral of the spin density's size, which is 0.57 μB per atom, changes by −1.64% when squeezed and by +1.74% when stretched, so d ln m/d ln V is 0.84. The net moment changes by −0.071 and +0.075 μB per formula unit."]}, "run_times": {"this_property": ["r²SCAN relaxation in a fixed cell, 5 runs (8 atoms, 640 k-points, spin-polarised): from 35 s (1 step) to 56 s (3 steps) on 16 vCPUs (Intel Xeon), summing to 3.9 min."]}}